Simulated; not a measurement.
{"formula": "C7H5N4Tl", "space_group": "C2/c", "property": "band gap under pressure", "method": {"name": "r²SCAN+rVV10, from cells of slightly less and more volume with the shape and atoms relaxed, at 0 K", "program": "dft", "known_error": "In our tests of r²SCAN on nine mostly stiff crystals without moments, the gap's dE/d ln V was on average 1.0 eV from the measured one and its dE/dP 7 meV per GPa, though a soft crystal's error per GPa can be many times that."}, "notes": ["Its molecules, chains or layers are only weakly bound to one another, so the modulus, and any slope per GPa, is rough.", "The slopes leave out spin–orbit coupling, which can change them.", "The remaining notes are on the crystal's structure and ground state.", "The gap in r²SCAN+rVV10 is typically 20 to 30% too narrow, by our tests.", "With spin–orbit coupling a gap in r²SCAN+rVV10 is usually too narrow, so it needn't be nearer the real one than the gap without."], "caution": "The crystal's structure or ground state is in some doubt; see the notes after the results.", "structure": {"cell": {"a": 32.35, "b": 3.776, "c": 12.617, "beta": 98.43}, "sites": [["Tl", "8f", 0.0384, 0.0115, 0.3958], ["C", "8f", 0.0979, 0.3763, 0.1455], ["C", "8f", 0.1382, 0.237, 0.1272], ["C", "8f", 0.1506, 0.2478, 0.0257], ["C", "8f", 0.1652, 0.0957, 0.2134], ["C", "8f", 0.1898, 0.1208, 0.0116], ["C", "8f", 0.2041, -0.0327, 0.1986], ["C", "8f", 0.2165, -0.0197, 0.0977], ["N", "8f", 0.0356, 0.4256, 0.6194], ["N", "8f", 0.0487, 0.4285, 0.723], ["N", "8f", 0.0661, 0.4531, 0.0681], ["N", "8f", 0.0877, 0.4487, 0.2424], ["H", "8f", 0.1303, 0.3645, 0.9586], ["H", "8f", 0.155, 0.0865, 0.2914], ["H", "8f", 0.1996, 0.1347, 0.9332], ["H", "8f", 0.2248, 0.1444, 0.7654], ["H", "8f", 0.247, 0.1198, 0.5863]], "relaxed_in": "r²SCAN+rVV10", "starting_structure": "a measured one from the Crystallography Open Database"}, "values": {"gap_slope_with_pressure_meV_per_GPa": -160, "gap_slope_with_log_volume_eV": 2.66, "least_direct_gap_slope_with_log_volume_eV": 1.79, "hydrostatic_bulk_modulus_GPa": 16.7}, "ground_state": {"method": "r²SCAN+rVV10", "program": "dft", "energy_above_hull_meV_per_atom": 243, "band_gap_eV": 3.51, "band_gap_with_spin_orbit_eV": 3.32, "magnetic_order": "none"}, "notes_on_the_results": {"notes": ["With 2% less and more volume (steps of 0.02 in ln V), and the shape and atoms relaxed, the pressure changes by +0.37 and −0.30 GPa, which is a bulk modulus of 16.7 GPa. Each 1% of volume changes a by 0.16%, b by 0.55% and c by 0.32%, and the angles too.", "The r²SCAN+rVV10 gap changes by −55 meV when squeezed and by +51 meV when stretched, so dE/d ln V is 2.66 eV and dE/dP is −159.6 meV per GPa.", "The least direct gap changes by −35 meV when squeezed and by +37 meV when stretched, so its dE/d ln V is 1.79 eV and its dE/dP is −107.2 meV per GPa.", "The remaining notes are on the crystal's structure and ground state.", "The ground state's band edges weren't searched for again with spin–orbit coupling, so its gap with that may be too wide."]}, "run_times": {"this_property": ["r²SCAN+rVV10 relaxation in a fixed cell, 9 runs (68 atoms, 60 k-points): from 29 s (1 step) to 3.3 min (8 steps) on 16 vCPUs, summing to 15 min.", "r²SCAN+rVV10 single point with band energies, 3 runs (68 atoms, 20 k-points, bands at 28 k-points): 23 to 35 s each on 16 vCPUs (Intel Xeon), summing to 92 s.", "Together these used 4.4 vCPU-hours."]}}